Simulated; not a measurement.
{"formula": "Mn3(PO4)2", "space_group": "P-1", "property": "effective masses", "method": {"name": "r²SCAN+U without spin–orbit coupling or phonons, as the bare bands' conductivity masses, averaged over each edge's carriers at 300 K", "program": "The DFT code and BoltzTraP2 26.3.1"}, "notes": ["A carrier's mass is the harmonic mean over directions.", "The distance to the next band is the least at one k-point, among the states within 0.1 eV of the edge.", "The moments are held in their order, which a real crystal may have lost at 300 K. Another order, even of nearly the same energy, can halve or double a heavy mass.", "Values are capped at 50 mₑ. A heavier mass is only rough, and the interpolation's noise can make it far too light.", "These masses can depend strongly on the U, and with the same U two codes differed by a quarter in one of our tests. Real carriers in such a crystal may hop as small polarons, which are left out.", "The remaining notes are on the crystal's structure and ground state.", "In our tests on oxides of divalent Mn or Ni, the gap in r²SCAN with a U was mostly too narrow, by up to 1.8 eV.", "r²SCAN+U can choose the wrong magnetic order, or give one to a crystal that really has none."], "caution": "Some of these results are doubtful; see the notes after them.", "values": {"electron_mass_mₑ": 0.57, "electron_masses_by_direction_mₑ": {"at 6° from b": 0.54, "at 14° from the normal to the bc plane": 0.57, "at 15° from the normal to the ab plane": 0.6}, "electron_density_of_states_mass_mₑ": 0.55, "effective_density_of_conduction_states_at_300_K_per_cm3": 1e+19, "distance_to_the_next_conduction_band_of_its_spin_eV": 0.65, "hole_mass_mₑ": 22, "hole_masses_by_direction_mₑ": {"at 6° from a": 11, "at 17° from [1−1−1]": 41, "at 16° from [01−1]": "over 50"}, "hole_density_of_states_mass_mₑ": 13, "effective_density_of_valence_states_at_300_K_per_cm3": 1.1e+21, "distance_to_the_next_valence_band_of_its_spin_eV": 0.04}, "structure": {"cell": {"a": 5.089, "b": 5.285, "c": 6.606, "alpha": 74.77, "beta": 86.2, "gamma": 66.81}, "sites": [["Mn", "1a", 0, 0, 0], ["Mn", "2i", 0.2877, 0.248, 0.3094], ["P", "2i", 0.3573, 0.3681, 0.7809], ["O", "2i", 0.1517, 0.6767, 0.6917], ["O", "2i", 0.2477, 0.2356, 0.9889], ["O", "2i", 0.3416, 0.6393, 0.1813], ["O", "2i", 0.3821, 0.179, 0.6312]], "relaxed_in": "r²SCAN+U (U = 1.7 eV on Mn)", "starting_structure": "a calculated one from the Open Quantum Materials Database"}, "ground_state": {"method": "r²SCAN+U", "program": "dft", "energy_above_hull_meV_per_atom": 17, "magnetic_order": "antiferromagnetic", "kind_of_order_is_decided_in_this_method": false}, "notes_on_the_results": {"notes": ["Holes: 10.7 mₑ at 6° from a, 41.3 at 17° from [1−1−1] and 64 at 16° from [01−1], with a harmonic mean of 22.5. Their density-of-states mass, with all bands and valleys, is 12.6 mₑ. At the edge's own wavevector, the next band of its spin lies 0.14 eV lower. Among the states within 0.1 eV of the edge, that vertical distance falls to about 0.04 eV.", "The magnetic cell is twice as large as the crystal's primitive cell. That folds the bands, so the next band can be the same one, brought from another wavevector.", "The remaining notes are on the crystal's structure and ground state.", "The crystal lies 17 meV per atom above another structure of this formula, a measured one (COD 1535059) in space group P2_1/c.", "The magnetic order is undecided, since the lowest states are too close to rank with confidence.", "The gap depends on the order: in r²SCAN+U and on the same k-points, another state, with a net moment of 5.0 μB per formula unit, has a gap that is 0.44 eV narrower."], "on_the_method": {"known_error": "We have no test on magnets or on bands as narrow as its holes', whose masses depend strongly on the functional and the U, and whose real carriers often hop as small polarons."}}, "run_times": {"this_property": ["r²SCAN+U single point with band energies, 5 runs (26 atoms, 160 k-points, spin-polarised): from 28 s (bands at 98 k-points) to 3.2 min (bands at 320 k-points) on 16 vCPUs, summing to 5.5 min.", "BoltzTraP2, band interpolation and Boltzmann transport (26 atoms, 8 bands, 483 irreducible k-points): 6 s on 4 vCPUs (AMD EPYC).", "Together these used 88 vCPU-minutes."]}}